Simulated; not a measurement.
{"formula": "Mn5O8", "space_group": "C2/m", "property": "a calculation that gave no result", "of": {"calculation": "magnetocrystalline anisotropy", "settings": {"functional": "r2SCAN", "self-consistent": false}}, "method": {"name": "magnetocrystalline anisotropy, for the crystal as relaxed in r²SCAN+U (U = 1.7 eV on Mn)", "program": "dft"}, "notes": ["The remaining notes are on the crystal's structure and ground state.", "A crystal with this formula and space group has been made, but this one began from another, predicted structure, and needn't have the same arrangement of atoms.", "In our tests on oxides of divalent Mn or Ni, the gap in r²SCAN with a U was mostly too narrow, by up to 1.8 eV.", "r²SCAN+U can choose the wrong magnetic order, or give one to a crystal that really has none."], "caution": "The crystal's structure or ground state is in some doubt; see the notes after the results.", "structure": {"cell": {"a": 10.325, "b": 5.673, "c": 7.032, "beta": 131.13}, "sites": [["Mn", "2a", 0, 0, 0], ["Mn", "4h", 0, 0.2517, 0.5], ["Mn", "4i", 0.2667, 0, 0.0037], ["O", "4i", 0.0203, 0, 0.7024], ["O", "4i", 0.4942, 0, 0.3103], ["O", "8j", 0.2126, 0.2346, 0.1388]], "relaxed_in": "r²SCAN+U (U = 1.7 eV on Mn)", "starting_structure": "a calculated one from the Alexandria database"}, "ground_state": {"method": "r²SCAN+U", "program": "dft", "energy_above_hull_meV_per_atom": 61, "magnetic_order": "ferrimagnetic"}, "notes_on_the_results": {"notes": ["The anisotropy is not settled, since the spins' response to spin–orbit coupling comes out unstable. An unstable response may be the method's fault, or the calculated collinear order may be no minimum.", "The remaining notes are on the crystal's structure and ground state.", "Another structure of this formula, a measured one (COD 1514100) in space group C2/m too but with its atoms arranged differently, lies 61 meV per atom below the crystal."]}, "run_times": {"this_calculation": ["r²SCAN single point with force-theorem magnetic anisotropy, stopped by an error, 3 runs (13 atoms, 4×4×4 k-mesh, spin-polarised): 21 to 35 s each on 16 vCPUs (AMD EPYC), summing to 84 s."]}}